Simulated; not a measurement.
{"formula": "TaO(AsO4)", "space_group": "P4/n", "property": "effective masses", "method": {"name": "r²SCAN without spin–orbit coupling or phonons, as the bare bands' conductivity masses, averaged over each edge's carriers at 300 K", "program": "The DFT code and BoltzTraP2 26.3.1", "known_error": "We have no test on bands as narrow as its holes', whose masses depend strongly on the functional, and whose real carriers often hop as small polarons, while in our tests the electrons' masses of 12 semiconductors were 8% off HSE06's."}, "notes": ["A carrier's mass is the harmonic mean over directions.", "The distance to the next band is the least at one k-point, among the states within 0.1 eV of the edge.", "Spin–orbit coupling on its heavy atoms can change the masses markedly.", "Coordinates of k are in the reciprocal axes of the conventional cell.", "The remaining notes are on the crystal's structure and ground state.", "In a wide-gap oxide of Ti, V, Nb, Ta, Mo or W, the gap in r²SCAN is typically 0 to 15% below the measured edge of absorption, by our tests."], "caution": "The crystal's structure or ground state is in some doubt; see the notes after the results.", "values": {"electron_mass_mₑ": 0.71, "electron_masses_by_direction_mₑ": {"in the ab plane": 0.5, "along c": 4.5}, "electron_density_of_states_mass_mₑ": 0.99, "effective_density_of_conduction_states_at_300_K_per_cm3": 2.5e+19, "conduction_bottom_at": "Γ", "distance_to_the_next_conduction_band_eV": 0.51, "hole_mass_mₑ": 4.0, "hole_masses_by_direction_mₑ": {"in the ab plane": 6.4, "along c": 2.3}, "hole_density_of_states_mass_mₑ": 11, "effective_density_of_valence_states_at_300_K_per_cm3": 8.9e+20, "valence_top_at": "near k = (0.44, 0.07, 0.5)", "distance_to_the_next_valence_band_eV": 0.0}, "structure": {"origin_choice": 2, "cell": {"a": 6.61, "c": 3.969}, "sites": [["Ta", "2c", 0.25, 0.25, 0.2747], ["As", "2a", 0.25, 0.75, 0], ["O", "2c", 0.25, 0.25, 0.7348], ["O", "8g", 0.0458, 0.7004, 0.7638]], "relaxed_in": "r²SCAN", "starting_structure": "a calculated one from the Open Quantum Materials Database"}, "ground_state": {"method": "r²SCAN", "program": "dft", "energy_above_hull_meV_per_atom": 15, "magnetic_order": "none"}, "notes_on_the_results": {"notes": ["The remaining notes are on the crystal's structure and ground state.", "The crystal lies 15 meV per atom above another structure of this formula, one from our own calculations in space group Cmc2_1."]}, "run_times": {"this_property": ["r²SCAN single point with band energies, 3 runs (14 atoms, 48 k-points): from 8 s (bands at 1 k-point) to 18 s (bands at 49 k-points) on 4 vCPUs (AMD EPYC), summing to 38 s.", "r²SCAN single point with band energies, 4 runs (14 atoms, 48 k-points): from 9 s (bands at 259 k-points) to 12 s (bands at 320 k-points) on 16 vCPUs (AMD EPYC), summing to 42 s.", "BoltzTraP2, band interpolation and Boltzmann transport (14 atoms, 8 bands, 582 irreducible k-points): 25 s on 4 vCPUs (AMD EPYC).", "Together these used 15 vCPU-minutes."]}}